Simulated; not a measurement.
{"formula": "Ba3SeS2", "space_group": "C2/c", "property": "effective masses", "method": {"name": "r²SCAN+rVV10 without spin–orbit coupling or phonons, as the bare bands' conductivity masses, averaged over each edge's carriers at 300 K", "program": "The DFT code and BoltzTraP2 26.3.1", "known_error": "In our tests against HSE06 with spin–orbit coupling, r²SCAN's mean masses were 8% off for the electrons of 12 semiconductors and 13% off for the holes of nine, which were mostly too light."}, "notes": ["A carrier's mass is the harmonic mean over directions.", "The distance to the next band is the least at one k-point, among the states within 0.1 eV of the edge.", "Coordinates of k are in the reciprocal axes of the conventional cell.", "The remaining notes are on the crystal's structure and ground state.", "The gap in r²SCAN+rVV10 is typically 20 to 30% too narrow, by our tests."], "values": {"electron_mass_mₑ": 0.44, "electron_masses_by_direction_mₑ": {"at 4° from [101]": 0.43, "along b": 0.44, "at 4° from [10−1]": 0.45}, "electron_density_of_states_mass_mₑ": 1.0, "effective_density_of_conduction_states_at_300_K_per_cm3": 2.6e+19, "conduction_bottom_at": "zone-boundary point k = (0, 1, 0)", "distance_to_the_next_conduction_band_eV": 0.53, "hole_mass_mₑ": 0.95, "hole_masses_by_direction_mₑ": {"at 5° from the normal to the bc plane": 0.92, "along b": 0.95, "at 5° from c": 0.98}, "hole_density_of_states_mass_mₑ": 2.0, "effective_density_of_valence_states_at_300_K_per_cm3": 7.2e+19, "valence_top_at": "Γ", "distance_to_the_next_valence_band_eV": 0.0}, "structure": {"cell": {"a": 7.919, "b": 13.716, "c": 7.914, "beta": 109.45}, "sites": [["Ba", "4c", 0.25, 0.25, 0], ["Ba", "8f", 0.2422, 0.0861, 0.501], ["Se", "4e", 0, 0.582, 0.25], ["S", "4e", 0, 0.251, 0.25], ["S", "4e", 0, 0.9165, 0.25]], "relaxed_in": "r²SCAN+rVV10", "starting_structure": "a calculated one from the Alexandria database"}, "ground_state": {"method": "r²SCAN+rVV10", "program": "dft", "energy_above_hull_meV_per_atom": 6, "magnetic_order": "none"}, "run_times": {"this_property": ["r²SCAN+rVV10 single point with band energies, 6 runs (12 atoms, 3×3×3 k-mesh): from 9 s (bands at 46 k-points) to 26 s (bands at 320 k-points) on 16 vCPUs (AMD EPYC), summing to 1.9 min.", "BoltzTraP2, band interpolation and Boltzmann transport (12 atoms, 8 bands, 810 irreducible k-points): 29 s on 4 vCPUs (AMD EPYC).", "Together these used 33 vCPU-minutes."]}}